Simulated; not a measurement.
{"formula": "Mg2C", "space_group": "Fm-3m", "property": "point defect", "of": {"defect": "Li on Mg's site"}, "method": {"name": "HSE06 supercell at one k-point, with the atoms held where r²SCAN left them after a search in PBEsol, and corrected for its size", "program": "VASP 6.6.1, with our DFT code for the band gap and the permittivities, and pydefect 0.10.1 for the correction", "known_error": "Only two deep acceptors' levels were checked, which were 0.06 and 0.13 eV deeper than measured."}, "notes": ["Charges from +1 to −1 were calculated, in a supercell of 60 atoms whose images lie 10.1 Å apart. There, at one mean-value k-point, away from Γ, VASP relaxed eight defect structures with PBEsol, and then, with r²SCAN, the best at each charge that the defect held. A relaxation stops, often at its first step in the second functional, once it is predicted to gain under 4 meV more in the first or 8 meV in the second, and that gain is counted. One that runs out of steps may have up to 50 meV left. The size correction (after Kumagai and Oba) uses a static permittivity of 15.1.", "Only the nearest neighbours are listed, so longer bonds may be left out.", "A shallow level's depth isn't the hybrid's own, since the model takes its mass and permittivity from the study in r²SCAN.", "The remaining notes are on the crystal's structure and ground state.", "The gap in r²SCAN is typically 20 to 30% too narrow, by our tests."], "caution": "Some of these results are doubtful; see the notes after them.", "values": {"host_band_gap_eV": 1.4, "stable_charges": [0, -1], "transition_levels": [{"charges": "0/-1", "above_valence_band_eV": 0.09, "below_conduction_band_eV": 1.31, "kind": "shallow acceptor"}]}, "structure": {"cell": {"a": 5.422}, "sites": [["Mg", "8c", 0.25, 0.25, 0.25], ["C", "4a", 0, 0, 0]], "relaxed_in": "r²SCAN", "starting_structure": "a calculated one from the Materials Cloud three-dimensional crystals database, as copied in the data set Massive Atomic Diversity"}, "ground_state": {"method": "r²SCAN", "program": "our DFT code", "energy_above_hull_meV_per_atom": 161, "magnetic_order": "none"}, "notes_on_the_results": {"notes": ["VASP then ran HSE06 on two of the defect's structures and on the perfect cell, with the atoms held. Those are the states that were stable in r²SCAN or might become so, and the hybrid hasn't tested any other charge. The valence-band top is the perfect cell's highest level, moved by r²SCAN's step from its k-point to the true top, and the gap of 1.4 eV is HSE06's by our DFT code.", "As the Fermi level rises through the gap, the defect's charge goes from 0 to −1. (0/−1) is shallow: no deeper state of its hole was found, and a hydrogen-like model with a calculated band mass of 1.5 free-electron masses binds it by roughly 0.091 eV. No positive state was found to be stable in the gap.", "Counting from the valence-band top, the study from r²SCAN's energies, in the same gap, has (0/−1) shallow, about 0.091 eV from the valence-band top by a hydrogen-like model.", "At a charge of −1, it has 4 C at 2.41 Å and 6 Mg at 2.56 to 2.61 Å, where Mg had 4 C at 2.35 Å and 6 Mg at 2.71 Å.", "In HSE06 some of the charge is in a band at a charge of 0, so that state is left out.", "These further numbers aren't settled. A state at a charge of 0 isn't counted, since some of the charge is in a band. If it is counted, then by HSE06's own states, at 0 and −1, (0/−1) lies 0.04 eV above the valence-band top. The energy of so spread a hole depends on the cell. At its one k-point, the perfect crystal's highest filled level lies 0.32 eV below the valence-band top, and the hole gains up to 0.16 eV by exchange with itself."]}, "run_times": {"this_property": ["Our DFT code, r²SCAN single point (3 atoms, 6×6×6 k-mesh): 4 s on 4 vCPUs (AMD EPYC).", "Our DFT code, HSE06 single point with band energies, 2 runs (3 atoms, 7×7×7 k-mesh): 7 s (bands at 1 k-point) and 10 s (bands at 3 k-points) on 16 vCPUs (AMD EPYC).", "Our DFT code, r²SCAN single point with band energies (3 atoms, 432 k-points, bands at 4 k-points): 4 s on 4 vCPUs (AMD EPYC).", "Our DFT code, r²SCAN DFPT Γ-point phonons, permittivity and Born charges with their ground state (3 atoms, 7×7×7 k-mesh, further k-points of its own for the field's response): 9 s on 4 vCPUs (AMD EPYC).", "pydefect, finite-size charge corrections, 8 runs: 2 s each on 4 vCPUs, summing to 16 s.", "Its runs, timed or not, include those on the perfect crystal, and the semilocal search for the defect's structures."]}}